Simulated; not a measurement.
{"formula": "Mg2Rh5PtB2", "space_group": "P4/mbm", "property": "electric field gradients and quadrupole couplings", "method": {"name": "r²SCAN", "program": "dft", "known_error": "These runs use's own PAW data, which differ from the ground state's."}, "notes": ["The gradients are for atoms at rest. Vzz is the tensor's principal value of largest size. A coupling is the size of eQVzz/h, for the isotope's tabulated quadrupole moment Q (Stone, IAEA, INDC(NDS)-0833, 2021). A site's number counts its element's sites in the structure's order.", "Spin–orbit coupling is left out, which can move the gradients at and beside Pt. In our tests it moved some heavy elements' by next to nothing, and Bi's in Bi₂Se₃ by over half.", "We haven't compared a gradient at Pt with measurement, so the known error doesn't cover it."], "caution": "Some of these results are doubtful; see the notes after them.", "structure": {"cell": {"a": 9.574, "c": 2.881}, "sites": [["Mg", "4g", 0.1777, 0.6777, 0], ["Rh", "2c", 0, 0.5, 0.5], ["Rh", "8j", 0.0714, 0.225, 0.5], ["Pt", "2a", 0, 0, 0], ["B", "4g", 0.3771, 0.8771, 0]], "relaxed_in": "r²SCAN", "starting_structure": "a calculated one from the Alexandria database"}, "values": {"sites": {"Mg": {"Vzz_1e21_V_per_m2": -0.38, "asymmetry": 0.84, "isotope": "25Mg", "quadrupole_coupling_size_MHz": 1.83, "highest_NQR_line_MHz": 0.496}, "Rh1": {"Vzz_1e21_V_per_m2": -4.6, "asymmetry": 0.18}, "Rh2": {"Vzz_1e21_V_per_m2": 2.41, "asymmetry": 0.61}, "Pt": {"Vzz_1e21_V_per_m2": 12.5, "asymmetry": 0.0, "Vzz_axis": "along c (towards a neighbouring Pt)"}, "B": {"Vzz_1e21_V_per_m2": 0.51, "asymmetry": 0.54, "isotope": "11B", "quadrupole_coupling_size_MHz": 0.5, "highest_NQR_line_MHz": 0.262}}}, "ground_state": {"method": "r²SCAN", "program": "dft", "energy_above_hull_meV_per_atom": 23, "magnetic_order": "none"}, "notes_on_the_results": {"notes": ["By Löwdin's projections in the DFT code, Pt's d orbitals hold 8.94 electrons, and dxy + dx²−y² − (dxz + dyz)/2 − dz² is +0.27, with z along the axis of Vzz. These counts move charge from anions to cations, so they compare only between sites with like neighbours, and to about 0.03 electron. A positive imbalance makes Vzz more positive, but uneven p orbitals, which aren't counted, often outweigh it.", "The gradient at Pt is what is left of large parts that cancel.", "At Mg, Rh1, Rh2 and B, a coarser mesh of k-points may change the gradient by up to a quarter, or by 0.04 × 10²¹ V/m² where it is small.", "Where the asymmetry is near 1, Vzz's sign and axis say little."]}, "run_times": {"this_property": ["r²SCAN single point with electric field gradients (20 atoms, 700 k-points): 78 s on 4 vCPUs (Intel Xeon).", "r²SCAN single point with electric field gradients on a coarser k-mesh as a check (20 atoms, 324 k-points): 31 s on 4 vCPUs (Intel Xeon).", "r²SCAN single point (20 atoms, 324 k-points): 28 s on 16 vCPUs (Intel Xeon).", "Together these used 15 vCPU-minutes."]}}